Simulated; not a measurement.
{"formula": "Hf2CoIrAs2", "space_group": "Pm", "property": "Bader charges", "method": {"name": "r²SCAN, with Bader's analysis of the density", "program": "our DFT code", "known_error": "In our tests on over 100 crystals, our DFT code's and VASP's mean charges of an element differed by 0.01 e in the median, and by about 0.3 e at most, in perchlorates, where our DFT code's match a calculation with all the electrons."}, "notes": ["Sites are numbered by element in the order of the structure's list, and are given only where an element's atoms differ by 0.05 e or more.", "A Bader charge is not an oxidation state: in a salt it's usually smaller, and in an alloy it also counts how the atoms share the space.", "Our own script averages the atoms' charges, and gives any maximum of the density on a bond between two like atoms of a non-metal or metalloid to those atoms.", "The values leave out spin–orbit coupling.", "The remaining notes are on the crystal's structure and ground state.", "r²SCAN puts the magnetic metals Cr, Fe and Co too low in energy beside many of their compounds, so one that has been made can seem unstable, most of all where that element is among its competing phases."], "values": {"mean_charges_e": {"Hf": 1.7, "Co": -0.72, "Ir": -1.36, "As": -0.66}, "charges_of_unlike_sites_e": {"Hf1": 1.63, "Hf2": 1.7, "Hf3": 1.74, "Hf4": 1.74, "Hf5": 1.71, "Hf6": 1.73, "Hf7": 1.67, "Hf8": 1.71, "As1": -0.53, "As2": -0.83, "As3": -0.64, "As4": -0.66, "As5": -0.78, "As6": -0.67, "As7": -0.36, "As8": -0.83}, "mean_basin_volumes_Å3": {"Hf": 13.7, "Co": 14.4, "Ir": 21.9, "As": 20.5}}, "structure": {"cell": {"a": 7.292, "b": 4.192, "c": 13.926, "beta": 99.71}, "sites": [["Hf", "1a", 0, 0, 0], ["Hf", "1a", 0.2391, 0, 0.7502], ["Hf", "1a", 0.4879, 0, 0.5032], ["Hf", "1a", 0.7456, 0, 0.2417], ["Hf", "1b", 0.0082, 0.5, 0.5055], ["Hf", "1b", 0.2441, 0.5, 0.2411], ["Hf", "1b", 0.5025, 0.5, 0.0054], ["Hf", "1b", 0.7632, 0.5, 0.7581], ["Co", "1a", 0.1844, 0, 0.5662], ["Co", "1a", 0.6881, 0, 0.0602], ["Co", "1a", 0.9401, 0, 0.8173], ["Co", "1b", 0.1851, 0.5, 0.0591], ["Ir", "1a", 0.4334, 0, 0.3102], ["Ir", "1b", 0.4379, 0.5, 0.8155], ["Ir", "1b", 0.6874, 0.5, 0.567], ["Ir", "1b", 0.9355, 0.5, 0.3119], ["As", "1a", 0.1236, 0, 0.3817], ["As", "1a", 0.3703, 0, 0.1172], ["As", "1a", 0.6363, 0, 0.8803], ["As", "1a", 0.8835, 0, 0.6319], ["As", "1b", 0.1197, 0.5, 0.8795], ["As", "1b", 0.3646, 0.5, 0.626], ["As", "1b", 0.6229, 0.5, 0.3765], ["As", "1b", 0.873, 0.5, 0.1177]], "relaxed_in": "r²SCAN", "starting_structure": "a calculated one from the Open Quantum Materials Database"}, "ground_state": {"method": "r²SCAN", "program": "our DFT code", "energy_above_hull_meV_per_atom": 26, "magnetic_order": "none"}, "notes_on_the_results": {"notes": ["The remaining notes are on the crystal's structure and ground state.", "At its size, the gap in r²SCAN is typically 20 to 40% too narrow, by our tests, and can be under half the real one."]}, "run_times": {"this_property": ["Our DFT code, r²SCAN single point with Bader charges (24 atoms, 100 k-points): 2.1 min on 16 vCPUs (Intel Xeon)."]}}